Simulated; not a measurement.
{"formula": "TmMn12", "space_group": "I-4m2", "property": "surface energy and work function", "of": {"face": "(1 1 0)", "terminations": ["2 Mn, with 2 Mn at 0.82 Å and 2 Mn at 1.77 Å beneath it as cut", "TmMn2, with 2 Mn at 1.42 Å beneath it as cut"]}, "method": {"name": "r²SCAN on a slab", "program": "our DFT code", "known_error": "In our r²SCAN tests on four faces of Fe and Ni, work functions were 0.25 to 1.0 eV too low, and Fe's mean surface energy matched measurement; other magnets' are untested."}, "notes": ["The slab was started in the crystal's magnetic order, and no other was tried at the face.", "The surface stress is rough: in our test on one face of a metal, it went from 0.8 to 1.9 N/m with the mesh and the thickness.", "The moments are sizes, for each element's outermost atoms, however deep those lie. Each is within a sphere whose radius is about 0.4 of its atom's shortest bond, so a change in that bond at the face changes the value by that alone.", "The cut breaks 31.2 Mn–Mn (2.50 to 2.85 Å) and 25.0 Tm–Mn (3.11 to 3.43 Å) bonds per nm², for the two new faces together.", "The slab's two sides differ, so its energy and stress are their means, and any pair of numbers is in the order of the terminations.", "The slab is bare and stoichiometric. A learned potential (PET-OMat) chose its cut and starting positions, from which r²SCAN relaxed it, with its middle held. A reconstruction may have been missed, and no other thickness was tried.", "The remaining notes are on the crystal's structure and ground state.", "Tm is calculated as trivalent, with its 4f electrons held in the core, so their moment and levels are left out. Its PAW file is pslibrary's, regenerated with an added f projector that was set by agreement with VASP.", "A non-collinear magnetic order, of which none was calculated, may be lower.", "r²SCAN can give a metal moments that are too large, or that the real one lacks, and can choose the wrong order.", "r²SCAN's large moments on Mn made several metals' volumes over 5% too large in our tests."], "caution": "The crystal's structure or ground state is in some doubt; see the notes after the results.", "structure": {"cell": {"a": 9.02, "c": 5.023}, "sites": [["Tm", "2a", 0, 0, 0], ["Mn", "8h", 0.2465, 0.7465, 0.25], ["Mn", "8i", 0.222, 0, 0.5274], ["Mn", "8i", 0.3513, 0, 0.0354]], "relaxed_in": "r²SCAN", "starting_structure": "a calculated one from the Materials Project", "slab": {"atoms": 52, "thickness_A": 12.8, "surface_cell": {"a": 5.02, "b": 12.76, "gamma": 90.0}}}, "values": {"mean_surface_energy_J_per_m2": 1.74, "work_function_eV": [4.07, 3.6], "mean_tensile_surface_stress_averaged_over_directions_N_per_m": 0.8, "outer_atoms_move_out_from_slab_middle_A": [{"Mn": -0.05}, {"Mn": 0.06, "Tm": -0.23}], "moment_within_spheres_of_topmost_atoms_μB": [{"Mn": 4.12}, {"Mn": 3.92}], "their_moment_within_spheres_in_the_crystal_μB": [{"Mn": 3.64}, {"Mn": 3.41}]}, "ground_state": {"method": "r²SCAN", "program": "our DFT code", "energy_above_hull_meV_per_atom": 18, "magnetic_order_without_4f_moments": "antiferromagnetic", "kind_of_order_is_decided_in_this_method": false}, "notes_on_the_results": {"notes": ["The remaining notes are on the crystal's structure and ground state.", "The crystal's relaxation began in space group I4/mmm with 13 atoms in the primitive cell, and didn't keep that symmetry.", "The magnetic order is undecided, since the runs disagree on how the lowest states rank.", "Against the structure on which the magnetic orders were first compared, the lowest one's relaxation strains the crystal by up to 1.9% and shifts atoms by up to 0.18 Å."]}, "run_times": {"this_property": ["The learned potential PET-OMat, first guess at the structure, which DFT may not use (26 atoms): 11 s on 4 vCPUs (AMD EPYC).", "The learned potential PET-OMat, screening and relaxations of candidate slabs, 3 runs (at most 96 atoms): from 52 s (1 face) to 2.1 min (6 faces) on 16 vCPUs, summing to 4.1 min.", "Our DFT code, r²SCAN relaxation in a fixed cell, 4 runs (spin-polarised, cell with vacuum): from 6.9 min (52 atoms, 32 k-points, 6 steps) to 23 min (78 atoms, 16 k-points, 7 steps) on 16 vCPUs (Intel Xeon), summing to 57 min.", "Our DFT code, r²SCAN single point, 7 runs (spin-polarised): from 4.3 min (26 atoms, 528 k-points) to 19 min (78 atoms, 36 k-points, cell with vacuum) on 16 vCPUs (Intel Xeon), summing to 78 min.", "Together these used 37 vCPU-hours.", "These runs were for 4 cuts of its faces together."]}}